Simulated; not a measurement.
{"formula": "NbV5Mo4", "space_group": "P4/mmm", "property": "orbital make-up of the electronic states", "method": {"name": "r²SCAN, with Löwdin's projections of the states", "program": "our DFT code", "known_error": "In our tests on 61 crystals, our DFT code and VASP agreed within 0.05 eV on a centre and 1 point on a share nine times in ten, but another choice of orbitals often changes a share by 10 to 60% of itself, and typically moves a centre by 0.1 eV, or by 0.3 for an early metal's d and 0.7 for a metal's p."}, "notes": ["Our DFT code projects the states on free atoms' orbitals, made orthogonal by Löwdin's method, and our own script averages over energy, so counts and shares are approximate.", "A shell's centre is the mean energy of the middle 80% of its filled states, over all its element's atoms, and its marks are the means around their 10% and 90% points. Its count includes its share of the bonds, so a formally empty shell has one too.", "Energies are from the Fermi level, and states are counted down to −17 eV. A shell may have gaps between its marks, so its centre is a mean and needn't be a level. Weight in a distant band can pull a mark far out, and the centre too.", "Densities of states are of both spins, and are converged to about 5%, except beside narrow peaks and in dips. Those at the Fermi level are averaged over about 0.1 eV, so beside a steep edge they take in its tail.", "The rest of the states lies in shells that aren't named, such as most elements' outer s, or in no orbital, as between the atoms. Most metals' empty p shells aren't projected on, so their neighbours' counts and shares take in part of that weight."], "values": {"filled_shells": {"Nb 4d": {"electrons_per_atom": 4.4, "centre_eV": -1.84, "lower_mark_eV": -3.5, "upper_mark_eV": -0.4}, "V 3d": {"electrons_per_atom": 3.9, "centre_eV": -1.53, "lower_mark_eV": -3.4, "upper_mark_eV": -0.3}, "Mo 4d": {"electrons_per_atom": 5.4, "centre_eV": -2.12, "lower_mark_eV": -3.7, "upper_mark_eV": -0.5}}, "states_at_the_fermi_level_per_eV_per_atom": 0.9, "mean_states_per_eV_per_atom_in_ranges_from_the_fermi_level": {"−1.5 to 0 eV": 1.41, "−0.3 to 0 eV": 1.27, "0 to 0.3 eV": 0.69, "0 to 1.5 eV": 0.61}, "shares_at_the_fermi_level_percent": {"V 3d": 50, "Mo 4d": 24, "Nb 4d": 10, "the rest": 16}, "states_at_the_fermi_level_per_eV_per_atom_of_its_element": {"Nb 4d": 0.87, "V 3d": 0.91, "Mo 4d": 0.53}}, "structure": {"cell": {"a": 3.069, "c": 15.462}, "sites": [["Nb", "1a", 0, 0, 0], ["V", "1d", 0.5, 0.5, 0.5], ["V", "2h", 0.5, 0.5, 0.1081], ["V", "2h", 0.5, 0.5, 0.3034], ["Mo", "2g", 0, 0, 0.2031], ["Mo", "2g", 0, 0, 0.4014]], "relaxed_in": "r²SCAN", "starting_structure": "a calculated one from the Alexandria database"}, "ground_state": {"method": "r²SCAN", "program": "our DFT code", "energy_above_hull_meV_per_atom": 28, "magnetic_order": "none"}, "notes_on_the_results": {"notes": ["Within 1.5 eV of the Fermi level the density of states, per eV and atom and averaged over about 0.1 eV, is highest (1.77) at −0.50 eV. Within 1.5 eV of the Fermi level it is lowest (0.38) at +0.65 eV."]}, "run_times": {"this_property": ["Our DFT code, r²SCAN single point with density of states (10 atoms, 432 k-points, 2,205-point k-mesh for the density of states): 17 s on 16 vCPUs (AMD EPYC)."]}}